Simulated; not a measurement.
{"formula": "Sr4CaS5", "space_group": "I4/mmm", "property": "band gap", "method": {"name": "HSE06, without phonons or spin–orbit coupling, but for the values that name the coupling", "program": "dft", "known_error": "In our tests on 150 semiconductors to which it gave 1 to 4 eV, HSE06 missed the measured gap by 0.3 eV on average, and was up to about 1 eV too narrow in ionic ones."}, "notes": ["HSE06's band edges were sought on its k-mesh, at points where the ground state's bands lie at or near their edges, and where its own levels pointed to a narrower gap. So a place that symmetry doesn't fix is usually taken from those bands, and is only rough.", "Coordinates of k are in the reciprocal axes of the conventional cell."], "values": {"band_gap_eV": 3.41, "gap_type": "indirect", "valence_top_at": "Γ", "conduction_bottom_at": "zone-boundary point k = (0, 0, 1)", "least_direct_gap_eV": 3.47, "least_direct_gap_at": "near k = (0, 0, 0.67)", "band_gap_with_spin_orbit_eV": 3.38}, "structure": {"cell": {"a": 4.214, "c": 29.733}, "sites": [["Sr", "4e", 0, 0, 0.199], ["Sr", "4e", 0, 0, 0.4017], ["Ca", "2a", 0, 0, 0], ["S", "2b", 0, 0, 0.5], ["S", "4e", 0, 0, 0.0969], ["S", "4e", 0, 0, 0.3004]], "relaxed_in": "r²SCAN+rVV10", "starting_structure": "a calculated one from the Alexandria database"}, "ground_state": {"method": "r²SCAN+rVV10", "program": "dft", "energy_above_hull_meV_per_atom": 15, "band_gap_eV": 2.81, "magnetic_order": "none"}, "notes_on_the_results": {"notes": ["At their nearest, the two edges' k-points lie 0.21 Å⁻¹ apart.", "The gap with spin–orbit coupling is HSE06's, less the 0.03 eV that the coupling takes from the gap in r²SCAN on this structure."]}, "run_times": {"this_property": ["HSE06 single point with band energies (10 atoms, 49 k-points, bands at 4 k-points): 18 s on 16 vCPUs (AMD EPYC).", "r²SCAN single point, 2 runs (10 atoms): 11 s (49 k-points) and 14 s (243 k-points) on 4 vCPUs (AMD EPYC).", "r²SCAN single point with band energies, 3 runs (10 atoms, 49 k-points): from 11 s (bands at 15 k-points) to 19 s (bands at 34 k-points) on 4 vCPUs (AMD EPYC), summing to 43 s.", "r²SCAN+SOC single point with band energies (10 atoms, 49 k-points, with a search for the band edges over many further k-points): 21 s on 16 vCPUs (AMD EPYC).", "Together these used 15 vCPU-minutes.", "Of these, the runs added for a study of the band edges with spin–orbit coupling (methods run: r²SCAN, r²SCAN+SOC) used 10 vCPU-minutes.", "A calculation may also rest on runs that weren't added for it."]}}